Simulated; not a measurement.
{"formula": "(NH4)3KCu2Cl8·4H2O", "space_group": "P-4", "property": "magnetic ground state among collinear orders", "method": {"name": "r²SCAN+U+rVV10 (U = 3 eV on Cu)", "program": "dft", "known_error": "It can choose the wrong order, or give one to a crystal that really has none, and on three antiferromagnets of divalent Cu in our tests, r²SCAN with a U made the strongest coupling 1.3 to 1.9 times the measured one. Its competing phases and elements may have used any of our builds. Put on one zero, their energies agreed within 0.13 meV per atom in nine of ten, but about one magnetic run in fifty ended in another state."}, "notes": ["The moments are spins alone, and a site's is that within a sphere whose radius is about 0.4 of its atom's shortest bond.", "A label such as Cl1 counts that element's sites, in the structure's order.", "In our tests on ten oxides and oxychlorides of divalent Cu, the gap in r²SCAN with a U missed measured ones by 0.4 eV on average, and was from 1.0 too narrow to 0.4 too wide."], "caution": "Some of these results are doubtful; see the notes after them.", "values": {"magnetic_order": "ferromagnetic", "kind_of_order_is_decided_in_this_method": false, "net_moment_μB_per_formula_unit": 2.0, "magnetisation_T": 0.053, "site_moments_μB": {"Cu": 0.7, "Cl1": 0.07}, "list_of_orders": [{"order": "parallel spins", "energy_meV_per_magnetic_atom": 0}, {"order": "spins opposed in none of the Cu–Cu pairs at 6.56 Å, all at 6.60 Å and none at 7.45 Å", "energy_meV_per_magnetic_atom": 0.3}, {"order": "spins opposed in all of the Cu–Cu pairs at 6.56 Å, none at 6.60 Å and none at 7.45 Å", "energy_meV_per_magnetic_atom": 0.3}, {"order": "spins opposed in half of the Cu–Cu pairs at 6.56 Å, half at 6.60 Å and half at 7.45 Å", "energy_meV_per_magnetic_atom": 0.3}]}, "structure": {"cell": {"a": 7.449, "c": 7.886}, "sites": [["K", "1a", 0, 0, 0], ["Cu", "2g", 0, 0.5, 0.2474], ["O", "2g", 0, 0.5, 0.0007], ["O", "2g", 0, 0.5, 0.4946], ["N", "1b", 0, 0, 0.5], ["N", "1c", 0.5, 0.5, 0], ["N", "1d", 0.5, 0.5, 0.5], ["H", "4h", 0.0786, 0.081, 0.5752], ["H", "4h", 0.0751, 0.4242, 0.5668], ["H", "4h", 0.0762, 0.4252, 0.9284], ["H", "4h", 0.4178, 0.4226, 0.5752], ["H", "4h", 0.4186, 0.4218, 0.9248], ["Cl", "4h", 0.2126, 0.281, 0.2462], ["Cl", "4h", 0.2246, 0.2743, 0.7498]], "relaxed_in": "r²SCAN+U+rVV10 (U = 3 eV on Cu)", "starting_structure": "a calculated one from the Materials Project"}, "ground_state": {"method": "r²SCAN+U+rVV10", "program": "dft", "energy_above_hull_meV_per_atom": 3}, "notes_on_the_results": {"notes": ["By their coarse meshes of k-points, the list's energies can be several meV off.", "The lowest orders that were compared lie within 1 meV per magnetic atom of each other, so in this method the crystal would order only below about 10 K, if at all, unless other pairs of spins couple more strongly.", "The magnetic order is undecided, since the lowest states are too close to rank with confidence. One of them has opposed spins and no net moment, and the values are for another.", "This is the lowest state found from eight collinear starts. The list's distances and energies, per Cu, are from rougher runs with fewer k-points, on the structure relaxed from parallel spins. With the full k-points, and relaxed only where that promised a gain, the best other state of short period (spins opposed in half of the pairs at 6.56 Å, half at 6.60 Å and half at 7.45 Å) lies 0.4 meV per Cu higher. An order that turns over less often, as with two layers up and two down, or unevenly, as with one spin in four, lies closer to parallel spins, at +0.3 meV per Cu with the full k-points, but isn't counted as the best other state. The gap depends on the order: in r²SCAN+U+rVV10 and on the same k-points, another state, with opposed spins and no net moment, has a gap that is 0.10 eV wider. In the rougher runs, an opposed order at +0.6 meV per Cu has a gap in r²SCAN+U+rVV10 that is 0.15 eV wider than parallel spins'. The list leaves out further states, from +0.4 up.", "The electrons with a U may settle in several states, and this is the lowest that a search found in this cell."]}}